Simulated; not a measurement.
{"formula": "HfGeO4", "space_group": "I4_1/a", "property": "point defect", "of": {"defect": "Hf vacancy"}, "method": {"name": "HSE06 supercell at one k-point, with the atoms relaxed from where r²SCAN left them after a search in PBEsol, and corrected for its size, with r²SCAN's changes of energy in a larger supercell of 192 atoms", "program": "VASP 6.6.1, with our DFT code for the band gap and the permittivities, and pydefect 0.10.1 for the correction", "known_error": "This sort of defect wasn't checked systematically, but donors' levels deeper than 0.1 eV were 0.3 eV from measured ones on average, and anion vacancies' 0.5 eV; it binds localised holes less deeply than our study in r²SCAN, by up to 2 eV in the widest gaps; those tests had no larger supercell and no relaxation in the hybrid."}, "notes": ["Charges from +4 to −4 were calculated, in a supercell of 96 atoms whose images lie 9.7 Å apart. There, at one mean-value k-point, away from Γ, VASP relaxed 64 defect structures with PBEsol, and then, with r²SCAN, the best at each charge that the defect held. A relaxation stops, often at its first step in the second functional, once it is predicted to gain under 4 meV more in the first or 8 meV in the second, and that gain is counted. One that runs out of steps may have up to 50 meV left. The size correction (after Kumagai and Oba) uses a static permittivity of 13.9 to 17.3 by axis.", "At a charge of −2 or above, the vacancy's holes can bond the anions around it in many ways. So further starting structures brought those anions together, or moved one towards the empty site. The most promising new structures, if any, were also relaxed in r²SCAN, and count where it finds them clearly lower. A still lower one isn't ruled out.", "Only the nearest neighbours are listed, so longer bonds may be left out.", "The remaining notes are on the crystal's structure and ground state.", "The gap in r²SCAN is typically 20 to 30% too narrow, by our tests."], "caution": "Some of these results are doubtful; see the notes after them.", "values": {"host_band_gap_eV": 6.24, "stable_charges": null, "transition_levels": [{"charges": "+3/+2", "above_valence_band_eV": null, "below_conduction_band_eV": null}, {"charges": "+2/0", "above_valence_band_eV": null, "below_conduction_band_eV": null}, {"charges": "0/-4", "above_valence_band_eV": 2.02, "below_conduction_band_eV": 4.22}]}, "structure": {"origin_choice": 2, "cell": {"a": 4.854, "c": 10.52}, "sites": [["Hf", "4a", 0, 0.25, 0.125], ["Ge", "4b", 0, 0.25, 0.625], ["O", "16f", 0.1725, 0.0183, 0.2933]], "relaxed_in": "r²SCAN", "starting_structure": "a measured one from the Crystallography Open Database"}, "ground_state": {"method": "r²SCAN", "program": "our DFT code", "energy_above_hull_meV_per_atom": 0, "magnetic_order": "none"}, "notes_on_the_results": {"notes": ["VASP then relaxed the perfect cell and ten of the defect's structures in HSE06, on the same lattice. The perfect cell's atoms hardly moved. The valence-band top is the perfect cell's highest level, moved by r²SCAN's step from its k-point to the true top. The gap of 6.24 eV is HSE06's by our DFT code on r²SCAN's structure, plus the 0.03 eV by which relaxing widened it at the cell's k-point. These values leave out spin–orbit coupling, which hardly changes the ground state's gap.", "A hybrid can put a charge's structures and spins in another order than r²SCAN does, and tends to favour bonds between anions. So any other one that r²SCAN had relaxed was to be repeated too, if by r²SCAN's differences of energy it would come within 0.5 eV of being stable in HSE06, within 0.5 eV at a charge that HSE06 hadn't yet run, or within 0.8 eV where it has more such bonds than r²SCAN's choice. That added three relaxations, at a charge of +2, 0 and −1, but none of them changes the stable states. One further state at a charge of +1 was left out, since r²SCAN holds its carriers only loosely. It may be stable all the same. These states were compared only in the first supercell.", "With r²SCAN, VASP also relaxed the states that are stable or nearly so in a larger supercell, of 192 atoms whose images lie 13.7 Å apart, and corrected them likewise. That changed their energies by +0.65 eV at +4, +0.14 eV at +2, +0.09 eV at 0, +0.03 eV at −1, +0.17 eV at −2, +0.21 eV at −3 and +0.36 eV at −4. HSE06 wasn't run in that cell, and its energies at those charges are given the same changes. A still larger cell might move a level by up to as much again, either way.", "At a charge of −1 the larger supercell lowered the energy by 0.10 eV against the nearest other charges', so the first one was relaxed again with r²SCAN, from HSE06's structure. It ended no lower than before, so all of that change is taken to come from the cell's size.", "Not every state passed its checks in the larger supercell: at a charge of +3, not every run there finished and came to rest. So that cell gives no settled energy at a charge of +3. Any figure for that charge is only rough, and takes its change from the nearest states that passed, as +0.14 eV at +3. That leaves the list of stable charges and the levels (+3/+2) and (+2/0) unsettled.", "The structure changes from the first supercell to the larger, by about 0.4 Å at a charge of +4. So that change of energy includes a change of form, which the hybrid may not share, and the levels beside such a charge are less sure.", "At so high a charge as +4, −3 and −4, a cell of twice the volume isn't known to be more accurate than the first, so what rests on its change there is less sure.", "As the Fermi level rises through the gap, the defect's charge seems to go from +3 to +2, then 0, then −4. (+3/+2) isn't settled, and came out 1.02 eV above the valence-band top and 5.22 eV below the conduction-band bottom. (+2/0) isn't settled: at a charge of +1, its electron might trap itself in so polar a crystal, and no distortion that would trap it was calculated. Whatever that state's energy, the charges +2 and 0 cross 1.22 eV above the valence-band top and 5.03 eV below the conduction-band bottom. The charge of 0 may not be stable at all, since the state at a charge of +1 may lie lower. (0/−4) lies 2.02 eV above the valence-band top and 4.22 eV below the conduction-band bottom. It takes more than one electron at once (negative U), and there the charge −1 lies 0.32 eV higher, −2 lies 0.13 eV higher and −3 lies 0.33 eV higher.", "At a charge of −4, its 8 nearest O (at first 2.13 to 2.26 Å away) move about 0.25 Å outwards. At a charge of 0, one O atom nearby moves 2.0 Å, into the empty site, and then has 2 O at 1.42 Å. At a charge of +2, one O atom nearby moves 2.1 Å, into the empty site, and then has 2 O at 1.42 Å, while one other O atom moves 1.0 Å, and 5 atoms have between them formed 3 O–O bonds of 1.42 to 1.44 Å. At a charge of +3, with one unpaired electron and 77% of the atoms' spin on two O, one O atom nearby moves 2.1 Å, into the empty site, and then has 2 O at 1.32 to 1.36 Å, and 5 atoms have between them formed 3 O–O bonds of 1.32 to 1.44 Å.", "At a charge of −2 it can rearrange, but the best such structure that was found seems to miss being stable by 0.13 eV (which isn't settled) where it comes nearest: one O atom nearby moves 1.1 Å, and then has 1 O at 1.44 Å.", "At a charge of +1 the run of a structure that isn't among the stable ones in r²SCAN didn't finish soundly, and is left out.", "The defect's own relaxation in HSE06 gained 0.15 eV at +4, 0.11 eV at +3, 0.13 eV at +2, 0.08 eV at 0, 0.06 eV at −1, 0.08 eV at −2, 0.44 eV at −3 and 0.04 eV at −4. With self-interaction taken out, the study in r²SCAN traps a hole 1.98 eV from the valence-band top, at a charge of −3. Methods can differ by half an eV or more on such a carrier, even on one structure.", "The following capture's numbers are only for information, and aren't settled, since one of its two states isn't counted as stable. At a charge of 0 the defect can capture an electron from the conduction-band bottom, which frees 3.90 eV. The atoms then rearrange, by 16.0 amu^½ Å in mass-weighted distance, and give 3.74 eV to phonons, so the emission peaks at 0.16 eV. Of that relaxation, 0.24 eV is the correction for the cell's size, mostly for the ions' polarisation beyond it. The motion and its forces are only those within the cell. An atom moves by 1.5 Å or more, so that distance is too long if a like site lies nearer. By the forces that set off that motion, the phonons' mean energy is 28 meV, and so the Huang–Rhys factor is 134. That makes the band 0.76 eV wide at half its height in the cold, and 1.08 eV at 300 K. The two states' parabolas cross 0.00 eV up, which is the classical barrier to capture without light. Any error in HSE06's gap passes into these energies. This capture is at the level (0/−1), 2.35 eV above the valence-band top and 3.90 eV below the conduction-band bottom. That isn't among the levels above, since the state at a charge of −1 seems to miss being stable by 0.32 eV (which isn't settled) where it comes nearest. In that state, with one unpaired electron and 70% of the atoms' spin on one O, one O atom nearby moves 1.3 Å, and then has 1 O at 1.33 Å.", "These further numbers aren't settled. In r²SCAN, a state at a charge of +1 lies 0.07 eV below the two that cross at (+2/0). That study leaves it out, since it can't put a further, loosely held hole on the same footing as the trapped first one, and the hybrid hasn't tested that charge. That leaves the same results unsettled.", "HSE06 often makes so wide a gap too narrow, by a few tenths of an eV or, in the widest, by over 2 eV, so levels may lie further from one edge or both than is given, and one just inside the true gap may be missed."]}, "run_times": {"this_property": ["Our DFT code, r²SCAN single point (12 atoms, 75 k-points): 5 s on 4 vCPUs (Intel Xeon 6975P-C).", "Our DFT code, HSE06 single point with band energies (12 atoms, 4×4×4 k-mesh, bands at 2 k-points): 31 s on 16 vCPUs (AMD EPYC).", "Our DFT code, r²SCAN single point with band energies (12 atoms, 147 k-points, bands at 4 k-points): 5 s on 4 vCPUs (Intel Xeon 6975P-C).", "Our DFT code, r²SCAN DFPT Γ-point phonons, permittivity and Born charges with their ground state (12 atoms, 75 k-points, further k-points of its own for the field's response): 48 s on 4 vCPUs (Intel Xeon 6975P-C).", "pydefect, finite-size charge corrections, 82 runs: 2 to 8 s each on 4 vCPUs, summing to 3.8 min.", "Its runs, timed or not, include those on the perfect crystal, and the semilocal search for the defect's structures."]}}